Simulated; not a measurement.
{"formula": "Sr2Bi2O5", "space_group": "Pnma", "property": "relaxed structure and ground state", "method": {"name": "PBE", "program": "dft", "in_general": "The crystal is relaxed with density functional theory in a plane-wave PAW code, using PBE, a GGA functional, with spin. DFT starts from a learned potential's guess (PET-MAD or PET-OMat) where that lies near the starting structure, and from the starting structure too where the guess goes far. A few collinear magnetic orders are tried wherever a moment survives, and the relaxation keeps the starting symmetry unless such an order lowers it. All this is at 0 K, for perfectly ordered crystals, without zero-point energy, spin–orbit coupling, a Hubbard U or long-range dispersion forces.", "caveats": ["Spin–orbit coupling, which is left out, may narrow this gap. In our tests on 266 insulators with bismuth, pooled over methods from PBE and r²SCAN to hybrids and G₀W₀, it took 0.45 eV off the gap in the median, and up to 1.7.", "It has also been described in Cmcm. This is the ordered structure in its subgroup Pnma."]}, "structure": {"cell": {"a": 14.708, "b": 6.229, "c": 7.747}, "sites": [["Sr", "4c", 0.0519, 0.25, 0.1235], ["Sr", "4c", 0.0663, 0.25, 0.6265], ["Bi", "4c", 0.3114, 0.25, 0.3704], ["Bi", "4c", 0.3189, 0.25, 0.8821], ["O", "4c", 0.2584, 0.25, 0.6283], ["O", "8d", 0.0848, 0.5088, 0.3672], ["O", "8d", 0.0915, 0.5097, 0.8822]], "relaxed_in": "PBE", "starting_structure": "a calculated one from the Materials Project", "before_relaxation": {"space_group": "Pnma", "cell": {"a": 14.326, "b": 6.208, "c": 7.675}, "sites": [["Sr", "4c", 0.0527, 0.25, 0.123], ["Sr", "4c", 0.0654, 0.25, 0.6266], ["Bi", "4c", 0.3068, 0.25, 0.3675], ["Bi", "4c", 0.314, 0.25, 0.884], ["O", "4c", 0.2551, 0.25, 0.6278], ["O", "8d", 0.0874, 0.5091, 0.3671], ["O", "8d", 0.0938, 0.5101, 0.882]]}}, "values": {"volume_Å3_per_atom": 19.72, "density_g_per_cm3": 6.3, "formation_energy_eV_per_atom": -1.962, "band_gap_eV": 2.3, "least_direct_gap_eV": 2.32, "magnetic_order": "none"}, "notes_on_the_results": {"notes": ["Relaxed Sr₂Bi₂O₅: space group Pnma, 36 atoms in the primitive cell, 19.72 Å³ per atom, 6.30 g/cm³", "Neighbours: Sr1 has 6 O (2 at 2.53, 2 at 2.54 and 2 at 2.59 Å) [distorted SrO₆ trigonal prism]. Sr2 has 7 O at 2.58 to 2.82 Å. Bi1 and Bi2 have 3 O at 2.07 to 2.16 Å [BiO₃ trigonal pyramid]. O1 has 2 Bi at 2.14 and 2.16 Å (134° apart) and 1 Sr at 2.82 Å. O2 and O3 have 1 Bi at 2.07 Å and 3 Sr at 2.53 to 2.68 Å. The shortest Sr–Bi distance is 3.54 Å, Bi–Bi 3.66 Å and Sr–Sr 3.86 Å.", "Formation energy: −1.962 eV per atom, from fcc Sr (space group Fm-3m), rhombohedral Bi (space group R-3m) and O₂ molecules.", "Magnetism: no moments survive from a start with parallel spins.", "Band gap (PBE): 2.30 eV, indirect, from Γ to a point near k = (0, 0.27, 0). At their nearest, the two edges' k-points lie 0.27 Å⁻¹ apart. The least direct gap is 2.32 eV, at Γ. Spin–orbit coupling, which is left out, may narrow this gap. In our tests on 266 insulators with bismuth, pooled over methods from PBE and r²SCAN to hybrids and G₀W₀, it took 0.45 eV off the gap in the median, and up to 1.7. Here k is in the reciprocal axes of the conventional cell."]}, "run_times": {"this_calculation": ["The learned potential PET-MAD, first guess at the structure, which DFT may not use (36 atoms): 17 s on 4 vCPUs (Intel Xeon).", "PBE single point (36 atoms, 18 k-points, spin-polarised): 50 s on 4 vCPUs (AMD EPYC).", "PBE single point (36 atoms, 60 k-points): 17 s on 16 vCPUs (AMD EPYC).", "PBE relaxation (36 atoms, 18 k-points, 6 steps): 10 s on 16 vCPUs (AMD EPYC).", "PBE single point with band energies, 2 runs (36 atoms, 18 k-points): 17 s (bands at 11 k-points) and 28 s (bands at 36 k-points) on 16 vCPUs (AMD EPYC).", "Together these used 24 vCPU-minutes."]}}